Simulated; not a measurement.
{"material": "amorphous SiO₂/largely crystalline HfO₂ with an oxide layer of 50% Dy and 50% Ge", "family": "dipole layers between amorphous silica and largely crystalline hafnia", "design": {"dopant": "Ge", "codopant": "Dy", "share": 50}, "added_cations_1e14_per_cm2": {"Dy": 3.63, "Ge": 3.63}, "method": "Learned potentials made this structure. NEP89 quenched the two films, and PET-MAD relaxed them, and then, with every mass set to 25 u, melted the middle of the stack at 5000 K, held it at 3200 K for 4.5 ps, cooled it to 1400 K in 9 ps and then to 100 K, and relaxed it. r²SCAN in our DFT code at 500 eV (PAW, Γ point, dipole correction) then relaxed it for up to 12 steps, towards 0.12 eV/Å. Atoms tagged 0 stayed where the potentials put them, and those tagged 2 moved as one body. The undoped stacks' and crystalline oxides' values were calculated beforehand in our DFT code, with the same PAW files. A threshold shift is the vacuum step of a blank, which is the same stack with a layer of HfO₂, less this stack's. The learned potential is poor for open 4f shells, so it melted Y in place of Dy, and only the DFT relaxation tells the two apart. There Dy is trivalent, with its 4f electrons held in the core, so their levels are left out of the gap.", "check_against_measurements": "This method missed its check: for six elements, differences between mean shifts were 0.32 V off, where 0.25 was allowed and predicting no change gives 0.44. That supports a large change's direction, and not its size. The other quantities are unchecked. Measured with Dy alone, in other stacks: about −0.25 V from a 1 nm cap, of which an unknown share reached the interface (Van Elshocht et al., Journal of Vacuum Science and Technology B 27, 209, 2009). No measured shift was compared for Ge.", "limits": "There is no silicon channel, gate metal or fixed charge, and the layer was put at the interface by hand. The potentials have no explicit long-range electrostatics. PET-MAD's energies favour large dipoles more than r²SCAN's do, so it probably exaggerates differences between layers. The slab's free faces can set its gap. The melt's height is fixed by an assumed volume for each oxide, which the added thickness mostly repeats.", "note": "This is one small glass. Its step scatters from glass to glass by 0.6 to 1.2 V, depending on the layer, so only the mean of many is a prediction. A state's shares are as our DFT code divides it among the atoms, and another division would give other shares.", "caution": "Some of these results are doubtful; see the notes after them.", "zero_of_the_shifts": "The blank only adds HfO₂ to HfO₂, which should shift nothing, yet its vacuum step lies 0.26 ± 0.05 V from that of the stack with no layer, for an unknown cause. So the zero of these shifts is unsure by about that much, and those from the blank were mostly more negative than the measured ones. This layer's mean shift is negative from the blank and positive from the stack with no layer, so the calculation doesn't show which way it moves a threshold.", "threshold_shift_of_all_cells_V": {"mean": -0.188, "standard_error": 0.068, "cells": 127, "mean_from_the_stack_with_no_layer": 0.074}, "r2SCAN": {"vacuum_step_hafnia_less_silica_eV": -2.206, "slab_gap_eV": 3.334, "highest_filled_state_shares": {"Si": 0.04, "O": 0.95, "Hf": 0.01, "Dy": 0.0, "Ge": 0.0}, "lowest_empty_state_shares": {"Si": 0.02, "O": 0.53, "Hf": 0.26, "Dy": 0.03, "Ge": 0.17}, "threshold_shift_V": 0.289, "largest_force_left_eV_per_angstrom": 0.101, "dopants": {"Dy": {"effective_coordination_number": 4.65, "oxygen_bond_angstrom": 2.232, "share_of_its_oxygens_on_Si": 0.44, "share_of_its_oxygens_on_Hf": 0.56}, "Ge": {"effective_coordination_number": 4.38, "oxygen_bond_angstrom": 1.785, "share_of_its_oxygens_on_Si": 0.31, "share_of_its_oxygens_on_Hf": 0.56}}, "Si_O_Si_bridges": 40, "oxygens_on_one_Si": 16, "O_O_bonds": 0}, "structure_from_the_learned_potentials": {"cell_angstrom": [10.5, 10.5, 29.0], "elements": "Si Si O O Si O Si O O O O O Si O O O Si O O O O Si O O Si O O O O O Si O O O O O O Si O O Si O O O Si O O O O O O Si O Si O O O Si O Si Si O Si Si Si Si Si O Si O Si O O O O Hf O Hf O O Hf O O Hf Hf Hf O Hf Hf O Hf O O O O O O O O Hf Hf O O O Hf Hf O Hf O O O O O Hf O O Hf Hf O O O Hf O O O O O Hf O O O Hf Hf O O O O Hf Hf Hf O O O O Dy Ge O Ge O O Dy O O Ge O O Dy Dy Ge O O O O O O O", "tags": "1110110010101001010011110011100110001110111001110010000001111010000001102221222211111211211112222121222122122211211222111121112111222122112121211111111111111111111111", "positions_angstrom": [[8.982, 8.109, 11.545], [1.572, 4.538, 10.98], [9.808, 10.46, 10.268], [8.092, 8.083, 7.667], [0.274, 3.116, 8.933], [9.102, 6.852, 12.658], [3.524, 4.917, 7.692], [3.116, 3.634, 6.748], [1.724, 9.616, 9.894], [4.098, 6.416, 5.201], [4.992, 4.628, 12.139], [0.769, 2.7, 5.771], [0.629, 9.923, 11.054], [2.774, 8.664, 6.17], [2.64, 6.227, 7.333], [7.724, 1.45, 9.584], [5.498, 5.743, 5.833], [0.78, 4.532, 9.5], [1.29, 6.825, 5.245], [4.812, 10.078, 5.765], [3.354, 7.69, 9.211], [5.598, 6.14, 12.092], [9.276, 7.546, 10.012], [4.249, 9.899, 10.612], [6.309, 0.128, 5.959], [5.06, 5.32, 7.339], [5.43, 7.456, 16.107], [2.122, 6.075, 11.029], [3.657, 5.033, 9.317], [6.863, 2.955, 7.402], [2.055, 2.389, 6.728], [5.098, 1.993, 8.961], [10.474, 8.742, 11.917], [10.346, 6.828, 7.586], [1.585, 2.335, 8.286], [8.13, 5.674, 8.68], [6.798, 9.21, 17.957], [9.011, 1.33, 10.526], [8.721, 1.523, 12.13], [6.619, 6.899, 5.777], [2.135, 0.089, 13.525], [10.181, 2.382, 10.203], [6.377, 9.271, 14.32], [3.594, 10.123, 8.2], [2.75, 7.057, 5.94], [7.849, 7.216, 15.227], [6.883, 6.212, 11.077], [7.684, 8.998, 11.765], [6.418, 1.572, 5.2], [9.166, 7.465, 5.345], [2.506, 3.265, 11.036], [3.431, 10.082, 6.593], [10.021, 4.987, 5.834], [7.791, 7.989, 6.059], [2.642, 0.963, 6.23], [6.151, 4.342, 5.225], [6.517, 0.387, 7.544], [3.438, 6.416, 10.192], [3.631, 10.092, 13.308], [3.275, 9.243, 9.535], [5.854, 3.297, 11.743], [9.66, 3.036, 7.755], [7.598, 5.084, 10.146], [9.029, 7.041, 8.506], [10.364, 6.546, 5.975], [6.956, 3.012, 5.769], [6.589, 1.735, 8.429], [8.534, 3.008, 5.372], [9.867, 3.431, 6.18], [0.671, 4.559, 12.336], [6.338, 7.754, 14.786], [7.341, 9.453, 5.506], [6.028, 7.405, 23.794], [8.42, 9.154, 21.787], [3.22, 0.404, 23.742], [2.488, 1.15, 16.317], [5.699, 2.155, 21.983], [9.837, 0.401, 22.272], [6.027, 0.406, 23.795], [3.17, 9.156, 21.785], [8.519, 5.718, 16.35], [6.782, 3.203, 13.079], [9.544, 3.866, 20.146], [3.187, 2.313, 19.567], [8.394, 2.07, 19.628], [7.171, 9.154, 23.372], [7.16, 3.875, 19.44], [5.81, 4.063, 18.012], [4.586, 7.405, 22.268], [1.952, 3.856, 19.918], [3.075, 9.326, 19.737], [6.932, 7.42, 19.814], [6.938, 4.01, 16.225], [5.699, 5.654, 21.982], [3.17, 2.156, 21.785], [0.778, 0.402, 23.798], [3.17, 5.658, 21.786], [9.499, 9.302, 18.052], [8.468, 3.906, 23.746], [8.133, 5.72, 19.722], [1.923, 5.652, 23.373], [6.027, 3.906, 23.796], [0.448, 9.154, 21.985], [1.63, 6.049, 18.5], [7.173, 5.654, 23.373], [1.923, 2.153, 23.372], [9.053, 4.248, 13.834], [7.172, 2.154, 23.373], [0.778, 3.903, 23.8], [3.218, 3.905, 23.741], [2.265, 2.652, 17.592], [4.016, 7.418, 20.079], [8.42, 2.156, 21.788], [5.558, 7.519, 18.066], [4.527, 5.604, 18.129], [3.22, 7.405, 23.744], [9.835, 7.402, 22.273], [4.587, 3.906, 22.268], [4.362, 0.46, 20.03], [9.994, 1.805, 18.358], [7.082, 0.487, 19.792], [3.172, 5.532, 19.697], [0.448, 5.653, 21.986], [4.319, 0.584, 16.574], [1.882, 0.666, 19.443], [9.527, 7.4, 20.075], [0.447, 2.153, 21.988], [0.164, 7.374, 18.326], [4.459, 3.971, 20.156], [9.488, 3.799, 16.498], [0.779, 7.403, 23.797], [1.924, 9.152, 23.372], [9.836, 3.902, 22.274], [4.28, 9.132, 18.196], [8.469, 7.405, 23.747], [8.469, 0.403, 23.745], [0.919, 10.484, 16.912], [8.067, 9.191, 19.615], [4.587, 0.406, 22.27], [5.544, 0.353, 18.147], [5.698, 9.156, 21.982], [9.643, 0.227, 20.156], [8.42, 5.657, 21.788], [8.431, 1.697, 14.887], [5.612, 10.005, 12.406], [9.591, 5.219, 12.441], [5.175, 1.841, 11.689], [8.143, 2.674, 16.324], [5.86, 6.782, 13.532], [1.286, 8.849, 19.07], [3.519, 1.595, 10.236], [4.499, 6.99, 11.28], [1.123, 9.592, 14.357], [0.3, 0.129, 18.645], [7.101, 5.982, 17.783], [9.485, 5.651, 18.219], [0.458, 3.862, 18.337], [9.985, 9.176, 15.528], [8.371, 2.66, 13.395], [10.194, 7.174, 16.351], [4.858, 2.36, 18.303], [7.401, 1.779, 17.632], [2.144, 1.471, 14.442], [6.612, 3.782, 10.33], [1.428, 0.44, 12.05], [8.896, 4.59, 10.976]]}, "structure_after_r2SCAN": {"cell_angstrom": [10.5, 10.5, 29.0], "elements": "Si Si O O Si O Si O O O O O Si O O O Si O O O O Si O O Si O O O O O Si O O O O O O Si O O Si O O O Si O O O O O O Si O Si O O O Si O Si Si O Si Si Si Si Si O Si O Si O O O O Hf O Hf O O Hf O O Hf Hf Hf O Hf Hf O Hf O O O O O O O O Hf Hf O O O Hf Hf O Hf O O O O O Hf O O Hf Hf O O O Hf O O O O O Hf O O O Hf Hf O O O O Hf Hf Hf O O O O Dy Ge O Ge O O Dy O O Ge O O Dy Dy Ge O O O O O O O", "tags": "1110110010101001010011110011100110001110111001110010000001111010000001102221222211111211211112222121222122122211211222111121112111222122112121211111111111111111111111", "positions_angstrom": [[8.963, 8.148, 11.485], [1.6, 4.645, 10.88], [9.994, 10.47, 10.071], [8.092, 8.083, 7.667], [0.281, 3.134, 8.916], [9.055, 6.889, 12.587], [3.524, 4.917, 7.692], [3.116, 3.634, 6.748], [1.787, 9.248, 9.885], [4.098, 6.416, 5.201], [5.135, 4.572, 12.278], [0.769, 2.7, 5.771], [0.717, 9.834, 10.95], [2.774, 8.664, 6.17], [2.64, 6.227, 7.333], [7.768, 1.418, 9.554], [5.498, 5.743, 5.833], [0.769, 4.571, 9.431], [1.29, 6.825, 5.245], [4.812, 10.078, 5.765], [3.749, 7.674, 9.154], [5.666, 6.101, 12.124], [9.318, 7.548, 9.996], [4.264, 9.931, 10.616], [6.309, 0.128, 5.959], [5.06, 5.32, 7.339], [5.729, 7.452, 16.044], [2.106, 6.202, 10.823], [3.715, 5.011, 9.316], [6.863, 2.955, 7.402], [2.055, 2.389, 6.728], [5.111, 1.993, 8.986], [10.41, 8.831, 11.904], [10.346, 6.828, 7.586], [1.585, 2.335, 8.286], [8.13, 5.674, 8.68], [7.192, 9.17, 17.822], [9.102, 1.268, 10.432], [8.877, 1.385, 12.06], [6.619, 6.899, 5.777], [2.261, 0.045, 13.393], [10.2, 2.417, 10.197], [6.6, 9.28, 14.233], [3.594, 10.123, 8.2], [2.75, 7.057, 5.94], [8.134, 7.267, 15.165], [6.856, 6.2, 11.004], [7.662, 9.042, 11.607], [6.418, 1.572, 5.2], [9.166, 7.465, 5.345], [2.518, 3.363, 11.006], [3.431, 10.082, 6.593], [10.021, 4.987, 5.834], [7.791, 7.989, 6.059], [2.642, 0.963, 6.23], [6.151, 4.342, 5.225], [6.517, 0.387, 7.544], [3.54, 6.424, 10.154], [3.748, 9.986, 13.313], [3.382, 9.189, 9.516], [5.918, 3.242, 11.764], [9.66, 3.036, 7.755], [7.584, 5.057, 10.115], [9.029, 7.041, 8.506], [10.364, 6.546, 5.975], [6.956, 3.012, 5.769], [6.589, 1.735, 8.429], [8.534, 3.008, 5.372], [9.867, 3.431, 6.18], [0.721, 4.74, 12.254], [6.604, 7.768, 14.712], [7.341, 9.453, 5.506], [6.445, 7.381, 23.624], [8.837, 9.13, 21.616], [3.637, 0.38, 23.571], [2.853, 1.117, 16.112], [6.116, 2.13, 21.813], [10.254, 0.377, 22.102], [6.444, 0.381, 23.624], [3.588, 9.131, 21.614], [8.866, 5.712, 16.188], [6.917, 2.987, 13.028], [9.969, 3.864, 19.974], [3.594, 2.277, 19.374], [8.796, 2.043, 19.453], [7.588, 9.13, 23.201], [7.581, 3.833, 19.273], [6.178, 4.058, 17.89], [5.003, 7.38, 22.097], [2.364, 3.818, 19.738], [3.469, 9.313, 19.565], [7.354, 7.389, 19.689], [7.258, 3.951, 16.107], [6.116, 5.63, 21.812], [3.587, 2.131, 21.615], [1.195, 0.377, 23.627], [3.587, 5.634, 21.615], [9.882, 9.278, 17.876], [8.885, 3.881, 23.576], [8.556, 5.68, 19.554], [2.34, 5.627, 23.202], [6.444, 3.881, 23.626], [0.865, 9.129, 21.814], [2.014, 6.016, 18.34], [7.59, 5.63, 23.202], [2.34, 2.128, 23.202], [9.118, 4.255, 13.74], [7.589, 2.129, 23.202], [1.195, 3.878, 23.63], [3.635, 3.88, 23.57], [2.669, 2.598, 17.418], [4.438, 7.395, 19.91], [8.837, 2.131, 21.618], [5.927, 7.494, 17.981], [4.89, 5.584, 17.984], [3.637, 7.381, 23.573], [10.252, 7.378, 22.102], [5.004, 3.881, 22.098], [4.765, 0.437, 19.875], [10.426, 1.793, 18.229], [7.506, 0.455, 19.652], [3.554, 5.507, 19.528], [0.865, 5.628, 21.815], [4.697, 0.592, 16.416], [2.297, 0.631, 19.287], [9.955, 7.365, 19.907], [0.864, 2.128, 21.817], [0.564, 7.346, 18.139], [4.87, 3.956, 19.983], [9.824, 3.773, 16.363], [1.196, 7.378, 23.627], [2.341, 9.127, 23.201], [10.252, 3.878, 22.103], [4.671, 9.125, 18.038], [8.886, 7.38, 23.577], [8.886, 0.379, 23.575], [1.31, 10.459, 16.755], [8.473, 9.164, 19.457], [5.004, 0.382, 22.099], [5.94, 0.327, 17.96], [6.115, 9.131, 21.811], [10.069, 0.184, 19.992], [8.837, 5.632, 21.617], [8.75, 1.66, 14.756], [5.7, 10.055, 12.362], [9.604, 5.28, 12.358], [5.137, 1.838, 11.706], [8.487, 2.651, 16.176], [6.082, 6.761, 13.516], [1.68, 8.821, 18.909], [3.506, 1.626, 10.246], [4.462, 6.884, 11.415], [1.18, 9.62, 14.185], [0.711, 0.104, 18.479], [7.471, 5.944, 17.654], [9.878, 5.633, 18.03], [0.861, 3.844, 18.142], [10.13, 9.186, 15.448], [8.56, 2.602, 13.262], [10.51, 7.167, 16.186], [5.287, 2.327, 18.158], [7.84, 1.687, 17.482], [2.334, 1.454, 14.269], [6.623, 3.74, 10.335], [1.615, 0.366, 11.87], [8.88, 4.569, 10.959]]}, "notes_on_the_results": {"known_limit": "Where our DFT code holds a lanthanide's 4f shell in the core, it uses pslibrary's PAW files with an added f projector. That projector was set by agreement with VASP, so a repeat in VASP isn't wholly independent. "}, "run_times": ["melt and quench of 2 cells with the learned potential PET-MAD, 64 runs (166 atoms): 1,964 to 5,375 s each on 4 vCPUs (AMD EPYC, Intel Xeon).", "r²SCAN relaxation in our DFT code, 128 runs (166 atoms): 105 to 1,311 s each on 16 vCPUs (AMD EPYC, Intel Xeon).", "HSE06 single point in our DFT code, 4 runs (166 atoms): 472 to 553 s each on 16 vCPUs (AMD EPYC)."]}